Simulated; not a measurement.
{"formula": "CsSrLaBr6", "space_group": "P-31c", "property": "effective masses", "method": {"name": "r²SCAN+rVV10 without spin–orbit coupling or phonons, as the bare bands' conductivity masses, averaged over each edge's carriers at 300 K", "program": "The DFT code and BoltzTraP2 26.3.1"}, "notes": ["A carrier's mass is the harmonic mean over directions.", "The distance to the next band is the least at one k-point, among the states within 0.1 eV of the edge.", "A density-of-states mass gives the effective density of states at 300 K, and can lie under the conductivity mass where a band isn't parabolic.", "Values are capped at 50 mₑ. A heavier mass is only rough, and the interpolation's noise can make it far too light.", "Coordinates of k are in the reciprocal axes of the conventional cell.", "The remaining notes are on the crystal's structure and ground state.", "The gap of a halide in r²SCAN+rVV10 is typically 25 to 35% too narrow, by our tests."], "caution": "Some of these results are doubtful; see the notes after them.", "structure": {"cell": {"a": 7.881, "c": 14.411}, "sites": [["Cs", "2b", 0, 0, 0], ["Sr", "2c", "1/3", "2/3", 0.25], ["La", "2d", "2/3", "1/3", 0.25], ["Br", "12i", 0.0085, 0.389, 0.6309]], "relaxed_in": "r²SCAN+rVV10", "starting_structure": "a calculated one from the Alexandria database"}, "values": {"electron_mass_mₑ": "over 50", "electron_masses_by_direction_mₑ": {"in the ab plane": "over 50", "along c": "over 50"}, "electron_density_of_states_mass_mₑ": 40, "effective_density_of_conduction_states_at_300_K_per_cm3": 6.5e+21, "conduction_bottom_at": "M", "distance_to_the_next_conduction_band_eV": 0.0, "hole_mass_mₑ": 6.0, "hole_masses_by_direction_mₑ": {"in the ab plane": 10, "along c": 3.2}, "hole_density_of_states_mass_mₑ": 13, "effective_density_of_valence_states_at_300_K_per_cm3": 1.1e+21, "valence_top_at": "near k = (0.63, −0.27, 0.17)", "distance_to_the_next_valence_band_eV": 0.0}, "ground_state": {"method": "r²SCAN+rVV10", "program": "dft", "energy_above_hull_meV_per_atom": 79, "magnetic_order": "none"}, "notes_on_the_results": {"notes": ["The conduction band comes within 0.02 eV of its bottom at a point near k = (0.63, −0.27, 0.17) too.", "Electrons, whose edge lies at M: 560 mₑ in the ab plane and 2400 along c, with a harmonic mean of 760. Their band comes within 0.02 eV of that edge at a point near k = (0.63, −0.27, 0.17), where the gap counts as direct. Their density-of-states mass, with all bands and valleys, is 40.4 mₑ. Two bands meet at the edge, to within 5 meV.", "With spin–orbit coupling the conduction bottom is at Γ, so the electrons' masses may differ from these.", "With spin–orbit coupling the valence top is at Γ, so the holes' masses may differ from these."], "on_the_method": {"known_error": "We have no test on bands as narrow as its electrons' and holes', whose masses depend strongly on the functional, and whose real carriers often hop as small polarons."}}, "run_times": {"this_property": ["r²SCAN+rVV10 single point with band energies, 5 runs (18 atoms, 18 k-points): from 8 s (bands at 12 k-points) to 39 s (bands at 320 k-points) on 16 vCPUs, summing to 1.9 min.", "r²SCAN+rVV10 single point with band energies, 2 runs (18 atoms, 18 k-points): 20 s (bands at 1 k-point) and 21 s (bands at 3 k-points) on 4 vCPUs (Intel Xeon).", "BoltzTraP2, band interpolation and Boltzmann transport (18 atoms, 29 bands, 329 irreducible k-points): 8 s on 4 vCPUs (Intel Xeon).", "Together these used 33 vCPU-minutes."]}}